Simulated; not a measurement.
{"material": "I-4 Zr₃Te(101) on Pnma PtSi(101)", "family": "joints between two conductors", "design": {"substrate": "PtSi", "film": "Zr3Te", "fit": 1}, "method": "One abrupt interface between two stoichiometric slabs in vacuum, at 0 K, with the film strained to the substrate. Indices are on the axes of each space group's standard setting. Each crystal was relaxed beforehand in r²SCAN+rVV10 in VASP. The learned potential PET-MAD ranked its faces and endings, and with D3 chose the arrangement, and but for magnetic metals and some other magnets set the film's thinning and inner displacements and each slab's far face, which DFT holds as they are. r²SCAN+rVV10 in our DFT code (PAW, 480 eV, dipole correction) relaxed up to 6 Å on each side of the interface, and the same atoms of each slab alone, for up to three pairs of endings. The values are those of the pair with the highest work of separation less the cost of its two cuts, which is the potential's less what the bare slabs gain in DFT.", "check_against_measurements": {"summary": "The works were compared with published values for 30 pairs. The 6 pairs of solid elements, whose values rest on estimated surface energies, were 0.27 J/m² off (root mean square), but the 24 of a metal on a carbide, nitride or boride, mostly measured as liquid drops and then raised by 28% (the median by which the solid metals' calculated surface energies exceed their liquids' measured surface tensions), were 1.3 J/m² too high on average, and their differences hardly beat predicting none (1.15 against 1.26 J/m²). The work functions of 41 faces, nearly all of elements, were 0.31 eV off, and 0.11 eV too low on average. Works between other compounds, and the distance, are unchecked. About a fifth of the library was added after this comparison: most of its magnets, ordered alloys and semimetals, every crystal of over 24 atoms, and those with Pr, Nd or a noble gas.", "properties": {"work of separation": {"bar": "missed, with an error in a change of 1.18 J/m², against a bar of 0.45 and 1.44 for predicting no change", "least_change_taken_as_resolved": "1.45 J/m²"}, "contact potential": {"bar": "missed, with an error in a change of 0.41 eV, against a bar of 0.30 and 0.82 for predicting no change", "least_change_taken_as_resolved": "0.45 eV"}}}, "warnings": ["Nothing tests whether the two crystals would react, or whether this interface could be grown. Other faces, endings or oxygen contents can give very different values."], "caution": "Some of these results are doubtful; see the notes after them.", "substrate": {"formula": "PtSi", "space_group": "Pnma", "lattice_lengths_A": [5.611, 3.606, 5.932], "face": "(101)", "cells_in_the_ending": 1, "outer_planes_before_relaxing": "Pt₂Si, Si at 0.9 Å, Si at 1.7 Å, Pt₂Si at 2.5 Å", "bare_work_function_eV": 5.11}, "film": {"formula": "Zr3Te", "space_group": "I-4", "lattice_lengths_A": [11.365, 11.365, 5.649], "face": "(101)", "cells_in_the_ending": 1, "outer_planes_before_relaxing": "Zr, Te at 0.4 Å, Zr₂ at 1.2 Å, Zr₃ at 1.7 Å", "note": "The lattice lengths are the unstrained crystal's, and the bare levels the strained film's.", "bare_work_function_eV": 3.5}, "fit": "2 cells of Zr₃Te(101) on 5 of PtSi(101), with [11-1] along [1-1-1], in 147.2 Å² and 216 atoms; the film is strained by +4.9% and −2.7% in the plane and −0.7% along its normal", "values": {"work_of_separation_J_per_m2": 2.91, "shortest_distance_across_A": 2.59, "contact_potential_eV": -1.61}, "standard_errors": {}, "definitions": {"work_of_separation_J_per_m2": "The energy to part the interface into two relaxed slabs, with the film still strained.", "shortest_distance_across_A": "The shortest distance between an atom of the substrate and one of the film.", "contact_potential_eV": "The film's work function less the substrate's, on the bare faces that join."}, "search": ["the learned potential PET-MAD, with D3's dispersion, relaxed 48 placings of 3 pairs of endings, and has a work of separation of 3.04 J/m² for this one", "PtSi ends, before relaxing and in one cell of its face, in Pt₂Si, Si at 0.9 Å, Si at 1.7 Å, Pt₂Si at 2.5 Å", "Zr₃Te ends, before relaxing and in one cell of its face, in Zr, Te at 0.4 Å, Zr₂ at 1.2 Å, Zr₃ at 1.7 Å"], "other_endings": ["in the same DFT with Zr₃Te ending in Zr, ZrTe at 0.7 Å, ZrTe at 1.2 Å, Zr at 1.4 Å, which ranks 0.21 J/m² behind: contact potential −1.67 eV and work of separation 2.63 J/m² (its joined cell's furthest atom, of Si, moved 1.07 Å)", "in the same DFT with Zr₃Te ending in ZrTe, ZrTe at 0.6 Å, Zr at 0.8 Å, Zr at 1.2 Å, which ranks 0.59 J/m² behind: contact potential −1.60 eV and work of separation 2.23 J/m² (its joined cell's furthest atom, of Si, moved 1.14 Å)"], "bonding": "shortest distance across 2.59 Å (Zr–Si, the film's atom first); contacts within 1.17 times their covalent radii and 0.7 Å of both atoms' shortest: Zr–Si 14.3 per nm² at 2.59–3.21 Å, Zr–Pt 17.7 per nm² at 2.65–3.37 Å, Te–Pt 2.0 per nm² at 2.73–2.80 Å, Te–Si 0.7 per nm² at 2.86 Å", "structure": {"cell_A": [[3.606, 8.165, 0.0], [-14.425, 8.165, 0.0], [0.0, 0.0, 40.32]], "symbols": "Pt Pt Si Si Si Si Pt Pt Pt Pt Si Si Si Si Pt Pt Pt Pt Si Si Si Si Pt Pt Pt Pt Si Si Si Si Pt Pt Pt Pt Si Si Si Si Pt Pt Pt Pt Si Si Si Si Pt Pt Pt Pt Si Si Si Si Pt Pt Pt Pt Si Si Si Si Pt Pt Pt Pt Si Si Si Si Pt Pt Pt Pt Si Si Si Si Pt Pt Pt Pt Si Si Si Si Pt Pt Pt Pt Si Si Si Si Pt Pt Pt Pt Si Si Si Si Pt Pt Pt Pt Si Si Si Si Pt Pt Pt Pt Si Si Si Si Pt Pt Zr Zr Te Te Zr Zr Zr Te Zr Zr Zr Zr Zr Zr Te Zr Zr Zr Te Te Zr Zr Zr Te Zr Zr Zr Zr Zr Zr Te Zr Zr Zr Te Te Zr Zr Zr Te Zr Zr Zr Zr Zr Zr Te Zr Zr Zr Te Te Zr Zr Zr Te Zr Zr Zr Zr Zr Zr Te Zr Zr Zr Te Te Zr Zr Zr Te Zr Zr Zr Zr Zr Zr Te Zr Zr Zr Te Te Zr Zr Zr Te Zr Zr Zr Zr Zr Zr Te Zr", "substrate_atoms": 120, "positions_from_the_learned_potential_A": [[-8.12, 12.52, 7.13], [-9.92, 8.37, 7.17], [-9.92, 14.11, 7.04], [-9.92, 10.74, 7.7], [-8.11, 8.65, 8.6], [-8.11, 13.4, 9.28], [-8.12, 10.95, 9.53], [-9.91, 14.97, 9.56], [-8.11, 8.56, 11.05], [-9.92, 12.61, 11.11], [-9.91, 10.2, 11.23], [-9.92, 14.99, 11.93], [-8.11, 12.91, 12.7], [-8.11, 9.5, 13.39], [-11.75, 7.13, 13.52], [-9.99, 11.2, 13.48], [-8.22, 12.92, 15.03], [-9.86, 8.8, 14.95], [-9.99, 14.68, 15.4], [-10.04, 11.07, 15.82], [-8.35, 9.0, 16.85], [-8.3, 13.84, 17.29], [-8.3, 11.41, 17.37], [-13.18, 7.79, 17.55], [-4.51, 12.52, 7.13], [-6.31, 8.37, 7.17], [-9.92, 5.94, 7.04], [-6.31, 10.74, 7.7], [-4.51, 8.65, 8.6], [-8.11, 5.23, 9.28], [-4.51, 10.95, 9.53], [-9.91, 6.8, 9.56], [-4.5, 8.56, 11.05], [-6.32, 12.61, 11.11], [-6.31, 10.2, 11.23], [-9.92, 6.82, 11.93], [-8.11, 4.74, 12.7], [-4.53, 9.5, 13.4], [-8.09, 7.07, 13.53], [-6.36, 11.13, 13.58], [-8.17, 4.64, 15.05], [-6.3, 8.74, 15.15], [-9.99, 6.37, 15.25], [-6.31, 11.15, 16.0], [-4.46, 8.72, 17.2], [-8.32, 5.68, 17.18], [-4.35, 11.3, 17.46], [-10.25, 7.45, 17.45], [-4.51, 4.35, 7.13], [-2.71, 8.37, 7.17], [-6.31, 5.94, 7.04], [-2.71, 10.74, 7.7], [-0.9, 8.65, 8.6], [-4.5, 5.23, 9.28], [-4.51, 2.79, 9.53], [-6.3, 6.8, 9.56], [-0.9, 8.56, 11.05], [-6.32, 4.45, 11.11], [-2.7, 10.2, 11.23], [-6.31, 6.82, 11.93], [-4.51, 4.74, 12.7], [-0.87, 9.53, 13.41], [-4.52, 7.02, 13.57], [-2.64, 11.14, 13.56], [-4.48, 4.63, 15.39], [-2.83, 8.68, 15.17], [-6.32, 6.29, 15.37], [-2.57, 11.02, 15.93], [-1.51, 8.83, 17.25], [-4.91, 5.52, 17.82], [-5.24, 3.02, 18.15], [-6.66, 7.33, 17.6], [-11.73, 12.52, 7.13], [-13.52, 8.37, 7.17], [0.9, 5.94, 7.04], [0.9, 2.58, 7.7], [-11.72, 8.65, 8.6], [-11.71, 13.4, 9.28], [-11.73, 10.95, 9.53], [0.91, 6.8, 9.56], [-11.71, 8.56, 11.05], [0.9, 4.45, 11.11], [-13.52, 10.2, 11.23], [0.9, 6.82, 11.93], [-11.72, 12.91, 12.7], [-11.77, 9.54, 13.38], [2.72, 7.12, 13.5], [0.9, 3.09, 13.58], [-11.78, 13.0, 15.14], [-13.53, 8.96, 15.08], [0.93, 6.52, 15.33], [1.24, 3.03, 16.21], [-11.45, 9.41, 18.21], [-10.29, 13.91, 18.75], [-11.22, 11.7, 17.76], [0.77, 7.76, 17.37], [-0.91, 4.35, 7.13], [0.9, 8.37, 7.17], [-2.71, 5.94, 7.04], [-2.71, 2.58, 7.7], [2.7, 8.65, 8.6], [-0.89, 5.23, 9.28], [-0.91, 2.79, 9.53], [-2.7, 6.8, 9.56], [2.71, 8.56, 11.05], [-2.71, 4.45, 11.11], [-2.7, 2.04, 11.23], [-2.7, 6.82, 11.93], [-0.9, 4.74, 12.7], [-0.84, 1.41, 13.38], [-0.85, 7.14, 13.52], [-2.69, 3.1, 13.49], [-0.93, 4.89, 15.16], [1.03, 9.0, 14.98], [-2.8, 6.36, 15.7], [-2.57, 3.08, 15.92], [-0.77, 0.96, 16.88], [-1.0, 5.91, 17.53], [-0.69, 3.36, 17.59], [-3.02, 7.01, 18.22], [-4.98, 12.04, 32.97], [-6.84, 6.93, 32.75], [-7.08, 9.89, 33.28], [-2.32, 10.85, 32.85], [-9.06, 11.88, 32.42], [-4.59, 9.13, 31.8], [-4.51, 5.56, 31.65], [-8.95, 5.96, 31.1], [-8.88, 8.87, 30.86], [-6.67, 11.37, 30.55], [-0.92, 10.22, 30.37], [-3.46, 12.03, 30.22], [-6.31, 7.13, 29.84], [-2.88, 7.43, 29.64], [-4.89, 9.61, 28.99], [-4.01, 4.76, 28.66], [-9.33, 6.28, 28.25], [-7.79, 9.39, 28.1], [-7.86, 12.39, 28.01], [-6.64, 5.27, 27.62], [-2.52, 10.39, 27.47], [-5.3, 11.58, 26.89], [-5.23, 7.91, 26.67], [-9.61, 8.29, 26.12], [-2.46, 7.13, 25.86], [-7.37, 13.82, 25.45], [-5.16, 4.59, 25.27], [-7.79, 6.29, 25.11], [-7.05, 9.57, 24.88], [-3.59, 9.88, 24.64], [-5.57, 11.94, 24.05], [-4.75, 7.23, 23.63], [-10.0, 8.68, 23.31], [-8.58, 11.82, 23.12], [-1.34, 10.79, 22.92], [-7.37, 7.76, 22.47], [-6.76, 4.79, 22.5], [-9.58, 5.84, 22.23], [-6.08, 10.37, 21.68], [-3.02, 6.96, 21.19], [-3.34, 9.75, 19.91], [-4.37, 4.44, 20.57], [-5.59, 7.42, 20.1], [-8.72, 8.56, 19.84], [-8.43, 12.09, 19.99], [-7.21, 4.86, 19.53], [-9.89, 5.68, 19.55], [-6.36, 10.06, 18.72], [2.24, 7.96, 32.97], [0.37, 2.84, 32.75], [0.13, 5.81, 33.28], [-9.54, 14.93, 32.85], [-1.85, 7.79, 32.42], [-11.81, 13.21, 31.8], [-11.72, 9.64, 31.65], [-1.73, 1.88, 31.1], [-1.67, 4.79, 30.86], [0.55, 7.29, 30.55], [-8.14, 14.31, 30.37], [-10.67, 16.11, 30.22], [0.9, 3.05, 29.84], [-10.09, 11.51, 29.64], [2.32, 5.53, 28.99], [-11.23, 8.84, 28.66], [-2.12, 2.2, 28.25], [-0.57, 5.3, 28.1], [-0.65, 8.3, 28.01], [-13.85, 9.35, 27.62], [-9.73, 14.47, 27.47], [1.91, 7.5, 26.89], [-12.44, 11.99, 26.67], [-2.4, 4.2, 26.12], [-9.67, 11.22, 25.86], [-0.16, 9.74, 25.45], [-12.38, 8.67, 25.27], [-0.58, 2.2, 25.11], [0.16, 5.48, 24.88], [-10.8, 13.96, 24.64], [1.63, 7.94, 24.03], [-11.98, 11.3, 23.69], [-2.7, 4.74, 23.28], [-1.24, 7.84, 23.13], [-8.58, 14.83, 23.0], [-0.12, 3.49, 22.47], [-14.07, 8.67, 22.38], [-2.4, 1.74, 21.91], [1.12, 6.21, 21.74], [-10.58, 10.49, 21.18], [-10.71, 13.49, 21.29], [-11.99, 7.63, 20.16], [-13.28, 10.73, 19.9], [-1.34, 4.84, 20.16], [-0.55, 7.94, 19.77], [2.76, 8.07, 19.59], [-2.75, 2.47, 19.17], [1.38, 5.4, 18.68]], "relaxed_positions_A": [[-8.12, 12.52, 7.13], [-9.92, 8.37, 7.17], [-9.92, 14.11, 7.04], [-9.92, 10.74, 7.7], [-8.11, 8.65, 8.6], [-8.11, 13.4, 9.28], [-8.12, 10.95, 9.53], [-9.91, 14.97, 9.56], [-8.11, 8.56, 11.05], [-9.92, 12.61, 11.11], [-9.91, 10.2, 11.23], [-9.92, 14.99, 11.93], [-8.11, 12.91, 12.7], [-8.12, 9.53, 13.39], [-11.73, 7.16, 13.53], [-9.98, 11.21, 13.49], [-8.16, 12.9, 15.03], [-9.85, 8.85, 15.0], [-9.97, 14.69, 15.35], [-10.01, 11.16, 15.85], [-8.3, 9.04, 16.87], [-8.28, 13.88, 17.26], [-8.25, 11.43, 17.44], [-13.21, 7.78, 17.53], [-4.51, 12.52, 7.13], [-6.31, 8.37, 7.17], [-9.92, 5.94, 7.04], [-6.31, 10.74, 7.7], [-4.51, 8.65, 8.6], [-8.11, 5.23, 9.28], [-4.51, 10.95, 9.53], [-9.91, 6.8, 9.56], [-4.5, 8.56, 11.05], [-6.32, 12.61, 11.11], [-6.31, 10.2, 11.23], [-9.92, 6.82, 11.93], [-8.11, 4.74, 12.7], [-4.53, 9.53, 13.39], [-8.08, 7.11, 13.52], [-6.35, 11.17, 13.57], [-8.18, 4.72, 15.05], [-6.27, 8.82, 15.16], [-9.98, 6.43, 15.27], [-6.28, 11.23, 15.99], [-4.44, 8.96, 17.05], [-8.19, 5.79, 17.18], [-4.24, 11.46, 17.46], [-10.18, 7.5, 17.49], [-4.51, 4.35, 7.13], [-2.71, 8.37, 7.17], [-6.31, 5.94, 7.04], [-2.71, 10.74, 7.7], [-0.9, 8.65, 8.6], [-4.5, 5.23, 9.28], [-4.51, 2.79, 9.53], [-6.3, 6.8, 9.56], [-0.9, 8.56, 11.05], [-6.32, 4.45, 11.11], [-2.7, 10.2, 11.23], [-6.31, 6.82, 11.93], [-4.51, 4.74, 12.7], [-0.9, 9.54, 13.39], [-4.51, 7.1, 13.54], [-2.7, 11.19, 13.52], [-4.5, 4.74, 15.16], [-2.73, 8.75, 15.08], [-6.3, 6.38, 15.37], [-2.58, 11.08, 15.87], [-1.16, 9.05, 17.02], [-4.75, 5.73, 17.99], [-4.87, 3.29, 17.77], [-6.56, 7.45, 17.61], [-11.73, 12.52, 7.13], [-13.52, 8.37, 7.17], [0.9, 5.94, 7.04], [0.9, 2.58, 7.7], [-11.72, 8.65, 8.6], [-11.71, 13.4, 9.28], [-11.73, 10.95, 9.53], [0.91, 6.8, 9.56], [-11.71, 8.56, 11.05], [0.9, 4.45, 11.11], [-13.52, 10.2, 11.23], [0.9, 6.82, 11.93], [-11.72, 12.91, 12.7], [-11.78, 9.57, 13.38], [2.68, 7.15, 13.52], [0.85, 3.1, 13.59], [-11.76, 12.98, 15.13], [-13.53, 8.97, 15.1], [0.89, 6.43, 15.38], [1.23, 3.07, 16.21], [-11.52, 9.41, 18.19], [-10.19, 13.91, 18.77], [-11.19, 11.69, 17.81], [0.95, 7.68, 17.4], [-0.91, 4.35, 7.13], [0.9, 8.37, 7.17], [-2.71, 5.94, 7.04], [-2.71, 2.58, 7.7], [2.7, 8.65, 8.6], [-0.89, 5.23, 9.28], [-0.91, 2.79, 9.53], [-2.7, 6.8, 9.56], [2.71, 8.56, 11.05], [-2.71, 4.45, 11.11], [-2.7, 2.04, 11.23], [-2.7, 6.82, 11.93], [-0.9, 4.74, 12.7], [-0.89, 1.41, 13.43], [-0.87, 7.13, 13.5], [-2.7, 3.08, 13.53], [-1.04, 4.89, 15.17], [0.89, 8.97, 15.04], [-2.83, 6.42, 15.58], [-2.73, 3.09, 16.04], [-0.74, 1.02, 16.9], [-0.97, 5.91, 17.54], [-0.7, 3.39, 17.61], [-2.89, 7.31, 17.88], [-4.96, 11.98, 33.0], [-6.82, 6.86, 32.78], [-7.06, 9.82, 33.31], [-2.31, 10.79, 32.88], [-9.04, 11.81, 32.46], [-4.58, 9.06, 31.83], [-4.49, 5.49, 31.68], [-8.93, 5.9, 31.13], [-8.87, 8.81, 30.89], [-6.65, 11.31, 30.58], [-0.9, 10.16, 30.4], [-3.44, 11.96, 30.25], [-6.29, 7.07, 29.87], [-2.86, 7.36, 29.67], [-4.87, 9.54, 29.02], [-3.99, 4.7, 28.69], [-9.32, 6.22, 28.28], [-7.77, 9.32, 28.13], [-7.84, 12.32, 28.04], [-6.62, 5.2, 27.65], [-2.5, 10.32, 27.5], [-5.28, 11.52, 26.92], [-5.21, 7.85, 26.7], [-9.59, 8.22, 26.15], [-2.44, 7.07, 25.89], [-7.35, 13.76, 25.48], [-5.15, 4.53, 25.3], [-7.77, 6.22, 25.14], [-7.03, 9.5, 24.91], [-3.57, 9.81, 24.68], [-5.54, 11.88, 24.1], [-4.73, 7.2, 23.65], [-9.97, 8.58, 23.32], [-8.6, 11.72, 23.14], [-1.31, 10.71, 22.94], [-7.34, 7.64, 22.46], [-6.72, 4.68, 22.51], [-9.59, 5.71, 22.22], [-6.1, 10.33, 21.72], [-2.99, 6.99, 21.17], [-3.22, 9.88, 19.87], [-4.36, 4.39, 20.59], [-5.5, 7.48, 20.1], [-8.59, 8.65, 19.83], [-8.38, 12.06, 20.07], [-7.16, 4.97, 19.59], [-9.86, 5.69, 19.51], [-6.2, 10.22, 18.74], [2.25, 7.9, 33.0], [0.39, 2.78, 32.78], [0.15, 5.74, 33.31], [-9.52, 14.87, 32.88], [-1.83, 7.73, 32.46], [-11.79, 13.15, 31.83], [-11.7, 9.57, 31.68], [-1.72, 1.81, 31.13], [-1.65, 4.73, 30.89], [0.56, 7.23, 30.58], [-8.12, 14.24, 30.4], [-10.66, 16.04, 30.25], [0.92, 2.99, 29.87], [-10.07, 11.45, 29.67], [2.34, 5.46, 29.02], [-11.21, 8.78, 28.69], [-2.1, 2.14, 28.28], [-0.56, 5.24, 28.13], [-0.63, 8.24, 28.04], [-13.83, 9.29, 27.65], [-9.71, 14.41, 27.5], [1.93, 7.43, 26.92], [-12.42, 11.93, 26.7], [-2.38, 4.14, 26.15], [-9.65, 11.15, 25.89], [-0.14, 9.68, 25.48], [-12.36, 8.61, 25.3], [-0.56, 2.14, 25.14], [0.18, 5.42, 24.91], [-10.79, 13.9, 24.68], [1.67, 7.88, 24.08], [-11.97, 11.23, 23.73], [-2.73, 4.7, 23.29], [-1.22, 7.75, 23.18], [-8.59, 14.71, 22.97], [-0.14, 3.47, 22.52], [-14.02, 8.62, 22.42], [-2.36, 1.67, 21.98], [1.08, 6.23, 21.77], [-10.62, 10.38, 21.19], [-10.8, 13.38, 21.23], [-11.97, 7.59, 20.17], [-13.34, 10.73, 19.95], [-1.32, 4.86, 20.2], [-0.54, 7.92, 19.69], [2.78, 8.03, 19.65], [-2.65, 2.45, 19.27], [1.4, 5.34, 18.7]], "largest_force_eV_per_A": 0.076}, "notes_on_the_results": {"known_limit": "The crystals have begun to react or mix, which the values include, where atoms have lost at least half of their shortest bonds to their own crystal and are bonded to the other: 1 Si of PtSi (from Pt to Zr).", "warnings": ["The joined cell has rearranged, moving an atom of Si in PtSi by 2.0 Å, and another search could end elsewhere."]}, "run_times": ["structure search with the learned potential PET-MAD and D3 (216 atoms): 452 s on 16 vCPUs (Intel Xeon).", "r²SCAN+rVV10 relaxation of a slab in our DFT code, 7 runs (96 to 216 atoms): 237 to 2,337 s each on 16 vCPUs (AMD EPYC, Intel Xeon).", "r²SCAN+rVV10 single point of a slab in our DFT code, 3 runs (216 atoms): 215 to 590 s each on 60 vCPUs (AMD EPYC, Intel Xeon).", "r²SCAN+rVV10 single point of a slab in our DFT code, 4 runs (96 to 120 atoms): 104 to 157 s each on 16 vCPUs (AMD EPYC)."]}